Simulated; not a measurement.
{"formula": "TaWIr2", "space_group": "Pmma", "property": "plasma frequency and Fermi velocity", "method": {"name": "r²SCAN", "program": "The DFT code and BoltzTraP2 26.3.1", "known_error": "In our tests on 28 metals, its plasma frequencies missed the measured ones by 13% in the median and were mostly too high, most of all in the magnets Fe and FeSn, at 1.7 and 2.6 times the measured."}, "notes": ["BoltzTraP2 interpolated the bands from 729 irreducible k-points. The sums over the Fermi surface are at 300 K, without spin–orbit coupling. The plasma frequency is Drude's, unscreened. All electrons are taken to have one mean free path λ, which isn't calculated. Correlations that make electrons heavier are left out."], "structure": {"cell": {"a": 3.95, "b": 3.893, "c": 7.997}, "sites": [["Ta", "2e", 0.25, 0, 0.1335], ["W", "2e", 0.25, 0, 0.6149], ["Ir", "2f", 0.25, 0.5, 0.3786], ["Ir", "2f", 0.25, 0.5, 0.8721]], "relaxed_in": "r²SCAN", "starting_structure": "a calculated one from the Alexandria database"}, "values": {"plasma_frequency_eV": 6.06, "rms_fermi_velocity_1e5_m_per_s": 6.15, "resistivity_times_mean_free_path_1e-16_ohm_m2": 8.88, "lowest_plasma_frequency_eV": 5.44, "highest_plasma_frequency_eV": 6.49, "resistivity_times_mean_free_path_along_best_axis_1e-16_ohm_m2": 7.77, "resistivity_times_mean_free_path_along_worst_axis_1e-16_ohm_m2": 10.7}, "ground_state": {"method": "r²SCAN", "program": "dft", "energy_above_hull_meV_per_atom": 51, "magnetic_order": "none"}, "notes_on_the_results": {"notes": ["The plasma frequency is 6.49 eV along b, 6.21 along a and 5.44 along c, with a root mean square of 6.06. On their own k-mesh, these sums have 0.57 states per eV and atom at the Fermi level.", "The resistivity times λ is 7.77 × 10⁻¹⁶ Ω m² along a, 8.66 along b and 10.7 along c, with a harmonic mean of 8.88."]}, "run_times": {"this_property": ["r²SCAN single point with band energies (8 atoms, 392 k-points, bands at 117 k-points): 21 s on 4 vCPUs (AMD EPYC).", "r²SCAN single point with band energies, 4 runs (8 atoms, 392 k-points): from 9 s (bands at 294 k-points) to 13 s (bands at 320 k-points) on 16 vCPUs (AMD EPYC), summing to 48 s.", "BoltzTraP2, band interpolation and Boltzmann transport, 3 runs (8 atoms, 10 bands): from 10 s (117 irreducible k-points) to 11 s (294 irreducible k-points) on 4 vCPUs (AMD EPYC), summing to 31 s.", "Together these used 16 vCPU-minutes."]}}